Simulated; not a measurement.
{"formula": "Ba3V2O8", "space_group": "R-3m", "property": "the optical frequencies, with the atoms that move in each", "method": {"name": "lattice dynamics at Γ, starting from the crystal as relaxed in PBEsol", "program": "our DFT code", "run_in": "PBEsol", "as_run": ["Our DFT code calculated the vibrations at Γ by perturbation theory in PBEsol, for the relaxed crystal."], "in_general": "The harmonic frequencies at the zone centre of the primitive cell are calculated in the ground state's own method and magnetic order, for a metal or an insulator. They leave out the longitudinal shift, anharmonicity and the rest of the zone, so they can't show that a crystal is stable. Against 15 or more crystals' measurements, r²SCAN's and HSE06's highest frequency was typically 2 or 3% off, more if soft. Our DFT code gives the force constants, or VASP the forces on displaced atoms, from which our own scripts take them. The scripts impose the crystal's symmetry and the acoustic sum rule, and find the modes."}, "notes": ["Our DFT code calculated the vibrations at Γ by perturbation theory in PBEsol, for the relaxed crystal."], "structure": {"cell": {"a": 5.735, "c": 21.163}, "sites": [["Ba", "3a", 0, 0, 0], ["Ba", "6c", 0, 0, 0.205], ["V", "6c", 0, 0, 0.4071], ["O", "6c", 0, 0, 0.3269], ["O", "18h", 0.1625, 0.8375, 0.5655]], "relaxed_in": "PBEsol", "starting_structure": "a measured one from the Crystallography Open Database"}, "values": {"lowest_optical_vibration_at_Γ_in_cm⁻¹": 29, "highest_vibration_at_Γ_without_the_longitudinal_shift_in_cm⁻¹": 860}, "notes_on_the_results": {"notes": ["Optical vibrations at Γ in cm⁻¹, each with the element that has the largest share of its kinetic energy: 29 (×2, 64% Ba), 86 (100% O), 100 (×2, 53% Ba), 100 (×2, 98% Ba), 107 (92% Ba), 109 (100% O), 125 (×2, 59% O), 135 (99% Ba), 162 (×2, 76% O), 164 (×2, 98% O), 164 (37% Ba), 181 (50% V), 319 (×2, 99% O), 336 (×2, 88% O), 346 (×2, 83% O), 366 (79% O), 368 (×2, 78% O), 408 (91% O), 788 (×2, 64% O), 792 (×2, 64% O), 814 (74% O), 838 (65% O), 849 (100% O), 860 (93% O). In a polar crystal these are the transverse frequencies.", "Each element's frequency in cm⁻¹, if one of its atoms moved in every primitive cell, all in step, with the other atoms held, as a root mean square over sites and directions: Ba 99, V 512 and O 465. The root mean square of all the frequencies at Γ, with the three acoustic ones as zero, is 419 cm⁻¹."]}, "run_times": {"this_calculation": ["Our DFT code, PBEsol DFPT Γ-point phonons with their ground state (13 atoms, 4×4×4 k-mesh): 8 s on 16 vCPUs (AMD EPYC)."]}}